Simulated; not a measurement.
{"material": "amorphous InGaZnO₄", "defect": "Sr in place of Zn", "method": "These results are calculated by density functional theory, in the hybrid HSE06 unless a key names another functional. The film is modelled by 6 periodic cells, with no surface, which were chosen from 8 for a low energy and a wide gap. First the learned potential PET-MAD-S 1.6 quenched them from the melt at about 60 K/ps, with springs to keep hot anions from pairing. r²SCAN then aged each by keeping whichever of over 100 local disturbances lowered it, and r²SCAN+rVV10 relaxed it to zero stress. Plain r²SCAN then relaxed its atoms once more. Each site is a random Zn atom of a cell. The film only relaxes about the defect, and isn't melted or annealed with it, so an impurity that was there during growth may be bonded otherwise. Our plane-wave PAW DFT code relaxed each charge at fixed volume and spin, first in r²SCAN (500 eV) from distorted starts and from the neighbouring charges' structures, and then in HSE06 (450 eV) from the best of those, at the k-point (¼, ¼, ¼), with Γ too for the band edges. Spin–orbit coupling and zero-point motion are left out. Charged cells have Kumagai and Oba's correction, and vertical levels that of Gake et al., both in our own code, with the film's dielectric constants from perturbation theory in r²SCAN, at Γ in one to three of its cells.", "known_error": "In our tests, mostly on vacancies, H and main-group guests in oxides and nitrides, a site's thermodynamic level in HSE06 moved by 0.05 eV in VASP at the same structures (root mean square), by 0.2 in a cell four times as large, and by 0.2 with 60% more starts, which moved a mean of six sites by 0.1. Most hardly moved, and a few by 1 eV or more. Those starts moved HSE06's vertical levels by 0.4 eV, and formation energies in both HSE06 and r²SCAN by 0.2, apart from two sites in Si₃N₄. Where we compared them, HSE06's gaps of such cells lay from about 1.5 eV under measured ones (SiO₂ and AlN) to about 1 over (Nb₂O₅), so whether a level near an edge is in a real film's gap isn't settled.", "check_against_measurements": "In HSE06, eleven vertical levels in amorphous oxides were 0.9 eV from measured absorption, photoemission and detrapping energies (root mean square), which misses our bar of 0.6, though an absorption also has the attraction that these leave out. The error in a change was 1.2 eV, against 2.1 for predicting none. HSE06's thermodynamic levels in two silicate glasses failed against redox potentials in melts: under 80% of pairs were in order, and changes were worse than predicting none. A melt compensates each charge and these cells don't, and the errors follow the defect's charge, by about 1 eV for each unit.", "definitions": "A level is the Fermi level at which two relaxed charges are equal in energy, whatever barrier lies between them. A vertical level keeps the atoms of its first charge, and has no attraction between electron and hole. Each method's edges are its own highest filled and lowest empty levels of the same cell with nothing added. They can be tail states, and they and the film's own traps can lie on the miscoordinated atoms that a fast quench leaves. U is the level at which a charge gains an electron less that at which it loses one. It is given only at sites where every carrier is on or beside the defect, and the spin on the Sr changes in both steps with no bond between anions made or broken, so its mean needn't be the difference of the mean levels. A carrier counts as spread if under about half of it lies in a sphere of 15 atoms' volume. So small a cell can't hold a shallow, hydrogen-like state. A state with no unpaired electron is spin-restricted. Each method has its own state of each charge, which is the lowest that it found, except that one with a spread carrier has to be 0.7 eV lower to count, and one with a carrier trapped elsewhere 0.5 eV. Charges that weren't tried can be lower, as the film itself can trap further carriers. A bond is any contact within 0.45 Å of the covalent radii's sum that no third atom bridges at over 80°. Formation energies have the Fermi level at the method's own valence edge, and exchange atoms with fcc Sr and hcp Zn. They leave out what the glass itself gained, where undoing the defect shows a gain. If the Sr held all the change, its formal valence would be the charge plus 2. An atom's spin or share is that in its Voronoi cell.", "charges_tried": ["+1", "0", "−1"], "site": "1 of 6", "place_angstrom": [1.79, 2.4, -0.31], "bonds_of_the_Zn_that_was_there_in_r2scan": "O at 1.99, O at 2.01, O at 2.02, O at 2.08, O at 2.27 Å", "the_host_cells_atoms_by_number_of_bonds_in_r2scan": {"Ga": {"4": 6, "5": 8, "6": 1}, "In": {"5": 6, "6": 9}, "O": {"2": 1, "3": 20, "4": 38, "5": 1}, "Zn": {"4": 11, "5": 3, "6": 1}}, "structure_before_relaxing_made_from_the_r2scan_host": {"lattice_angstrom": [[10.942, -0.154, -0.306], [-0.154, 10.827, 0.158], [-0.302, 0.157, 10.75]], "positions_angstrom": {"Ga1": [3.92, 10.62, 8.98], "Ga2": [4.67, 2.75, 1.48], "Ga3": [8.18, 0.43, 5.32], "Ga4": [5.01, 9.77, 6.33], "Ga5": [0.41, 10.18, 9.8], "Ga6": [4.98, 7.7, 8.51], "Ga7": [7.88, 6.59, 10.1], "Ga8": [2.89, 10.76, 1.01], "Ga9": [5.82, 5.01, 3.67], "Ga10": [0.45, 5.38, 10.34], "Ga11": [8.26, 3.6, 6.56], "Ga12": [8.92, 6.56, 2.73], "Ga13": [6.26, 7.88, 3.9], "Ga14": [7.44, 6.81, 6.64], "Ga15": [8.37, 9.06, 1.46], "In16": [-0.2, 1.94, 5.29], "In17": [5.55, 2.37, 5.08], "In18": [5.66, 10.84, 2.97], "In19": [5.35, 5.43, 0.11], "In20": [1.69, 7.91, 7.05], "In21": [1.86, 0.28, 6.72], "In22": [2.35, 1.67, 3.27], "In23": [3.07, 6.03, 2.58], "In24": [0.12, 4.09, 2.6], "In25": [2.75, 7.51, -0.29], "In26": [2.45, 4.02, 5.53], "In27": [0.57, 8.9, 2.4], "In28": [7.82, 9.44, 8.82], "In29": [8.68, 3.73, 10.2], "In30": [10.15, 1.23, 0.97], "O31": [9.84, 9.07, 9.24], "O32": [10.08, 5.34, 3.38], "O33": [4.79, 6.64, 4.02], "O34": [7.09, 9.92, 10.76], "O35": [3.82, 6.34, 9.24], "O36": [3.52, 3.52, 7.54], "O37": [9.29, 3.31, 8.1], "O38": [1.39, 9.42, 11.23], "O39": [9.79, 8.13, 3.26], "O40": [4.58, 4.26, 5.17], "O41": [9.6, 5.67, 9.81], "O42": [1.33, 4.12, 9.21], "O43": [6.87, 3.57, 4.03], "O44": [8.33, 0.29, 7.45], "O45": [0.33, 1.56, 7.42], "O46": [2.93, 1.9, 1.26], "O47": [1.66, 6.07, 0.93], "O48": [4.3, 7.04, 1.15], "O49": [4.81, 9.42, 4.46], "O50": [6.53, 3.07, 7.01], "O51": [3.78, 11.0, 7.17], "O52": [2.11, 4.25, 3.4], "O53": [8.77, 2.26, 5.42], "O54": [2.21, -0.34, 2.62], "O55": [9.93, 10.03, 1.48], "O56": [2.04, 1.89, 5.3], "O57": [8.43, 5.36, 6.09], "O58": [6.29, 0.52, 5.81], "O59": [7.02, 4.96, 10.36], "O60": [2.82, 0.84, 9.75], "O61": [5.72, 6.28, 7.21], "O62": [6.14, 7.41, 10.08], "O63": [4.22, 3.69, 10.53], "O64": [6.76, 8.94, 2.45], "O65": [2.45, 5.96, 6.43], "O66": [1.06, 6.87, 9.0], "O67": [7.18, 8.17, 5.47], "O68": [4.83, 4.52, 2.15], "O69": [5.95, 9.24, 7.88], "O70": [6.26, 1.79, 1.43], "O71": [7.18, 6.3, 3.23], "O72": [4.48, 1.68, 3.42], "O73": [1.47, 9.47, 5.53], "O74": [0.13, 1.08, 10.25], "O75": [8.47, 7.42, 11.72], "O76": [7.66, 0.65, 3.5], "O77": [-0.36, 7.47, 6.56], "O78": [9.75, 10.63, 5.23], "O79": [3.97, 8.96, 9.68], "O80": [1.44, 9.65, 8.36], "O81": [11.18, 1.84, 2.84], "O82": [5.44, 1.08, 9.13], "O83": [4.58, 10.18, 1.33], "O84": [0.31, 4.06, 5.92], "O85": [2.0, 7.68, 3.3], "O86": [8.15, 7.33, 8.29], "O87": [9.11, 3.06, 1.6], "O88": [3.84, 8.24, 6.88], "O89": [8.72, 1.49, -0.64], "O90": [0.32, 3.55, 0.58], "Zn91": [0.23, 3.51, 7.78], "Zn92": [9.68, 1.3, 8.42], "Zn93": [5.19, 4.44, 7.19], "Zn94": [7.72, 2.47, 2.73], "Zn95": [6.65, 0.99, 10.67], "Zn96": [2.66, 5.19, 8.29], "Zn97": [6.65, 1.21, 7.69], "Zn98": [10.31, 8.85, 5.02], "Zn99": [5.57, 8.6, 0.63], "Zn100": [10.29, 5.62, 5.32], "Zn101": [4.0, 2.49, 9.1], "Zn102": [2.89, 9.17, 4.14], "Zn103": [4.2, 6.64, 5.83], "Zn104": [10.15, 7.34, 8.29], "Sr105": [1.79, 2.4, -0.31]}}, "gap_in_hse06_ev": 2.77, "gap_in_r2scan_ev": 1.57, "levels": [{"charges": "+1/0", "above_valence_edge_in_hse06_ev": 0.71, "below_conduction_edge_in_hse06_ev": 2.06, "above_valence_edge_in_r2scan_ev": 0.04, "notes_on_hse06": ["Here a carrier lies mainly on the film's atoms beyond the defect's first neighbours at charge +1, in a trap that the film has anyway or that the defect made."]}, {"charges": "0/−1", "above_valence_edge_in_hse06_ev": null, "below_conduction_edge_in_hse06_ev": null, "notes_on_hse06": ["Here there is no value, as a carrier is spread over the cell at charge −1."]}], "states_in_hse06": [{"charge": "+1", "unpaired_electrons": 1, "carriers": "some trapped elsewhere in the film", "lowest_of_the_charges_tried_at_fermi_levels": "below 0.71 eV", "formation_energy_in_r2scan_ev": -2.71, "correction_included_in_hse06_ev": 0.23, "bonds_of_the_added_Sr": "O at 2.34, O at 2.44, O at 2.46, O at 2.46, O at 2.49, O at 2.62, O at 3.00 Å", "atoms_with_most_spin": [{"atom": "O66", "spin": 0.68, "from_the_added_atom_angstrom": 4.9, "bonds": "Zn at 2.01, In at 2.20, In at 2.22 Å"}, {"atom": "O80", "spin": 0.24, "from_the_added_atom_angstrom": 4.3, "bonds": "Ga at 1.86, In at 2.12, In at 2.27 Å"}], "other_minima": [{"uncorrected_energy_over_this_in_hse06_ev": 0.12, "unpaired_electrons": 1}], "unpaired_electrons_tried_in_either_method": [1], "starts": {"HSE06": 4, "r²SCAN": 21}, "largest_force_ev_per_angstrom": 0.041, "relaxed_positions_of_atoms_that_moved_over_0.15_angstrom": {"Ga1": [4.02, 10.69, 9.08], "Ga10": [0.3, 5.46, 10.49], "Ga12": [8.86, 6.49, 2.61], "In20": [1.61, 8.09, 6.72], "In21": [1.94, 0.41, 6.79], "In26": [2.38, 4.12, 5.43], "O36": [3.49, 3.66, 7.61], "O39": [9.66, 8.11, 3.14], "O42": [1.02, 4.8, 8.92], "O45": [0.45, 1.76, 7.5], "O46": [3.08, 1.86, 1.39], "O47": [1.69, 6.21, 0.82], "O49": [4.95, 9.31, 4.53], "O51": [3.84, 11.11, 7.27], "O60": [2.83, 0.62, 9.85], "O61": [5.7, 6.38, 7.08], "O65": [2.42, 6.08, 6.29], "O66": [1.15, 7.4, 8.78], "O67": [7.52, 8.1, 5.32], "O72": [4.45, 1.34, 3.71], "O73": [1.73, 9.74, 5.49], "O77": [-0.44, 7.53, 6.44], "O80": [1.27, 9.69, 8.3], "Zn91": [0.02, 3.77, 7.68], "Zn93": [5.12, 4.58, 6.97], "Zn96": [2.65, 5.4, 8.14], "Zn98": [9.54, 8.72, 5.0], "Zn101": [4.65, 2.77, 8.86], "Zn102": [3.02, 9.25, 4.08], "Zn103": [4.15, 6.84, 5.75], "Zn104": [10.12, 7.45, 8.16], "Sr105": [2.1, 2.57, -0.76]}}, {"charge": "0", "unpaired_electrons": 0, "lowest_of_the_charges_tried_at_fermi_levels": "above 0.71 eV", "formation_energy_in_r2scan_ev": -2.67, "bonds_of_the_added_Sr": "O at 2.33, O at 2.33, O at 2.42, O at 2.42, O at 2.48, O at 2.65 Å", "unpaired_electrons_tried_in_either_method": [0], "starts": {"HSE06": 2, "r²SCAN": 8}, "largest_force_ev_per_angstrom": 0.022, "relaxed_positions_of_atoms_that_moved_over_0.15_angstrom": {"Ga10": [0.36, 5.54, 10.3], "In20": [1.59, 8.1, 6.96], "In26": [2.37, 4.14, 5.45], "O36": [3.49, 3.66, 7.58], "O42": [1.06, 4.56, 8.91], "O45": [0.37, 1.71, 7.44], "O46": [3.12, 1.85, 1.44], "O49": [4.94, 9.29, 4.56], "O51": [3.83, 11.12, 7.26], "O60": [2.86, 0.65, 9.92], "O61": [5.71, 6.4, 7.05], "O65": [2.4, 6.09, 6.29], "O66": [1.1, 7.15, 8.92], "O67": [7.54, 8.12, 5.33], "O72": [4.44, 1.3, 3.77], "O73": [1.69, 9.66, 5.54], "O80": [1.35, 9.8, 8.33], "O83": [4.59, 10.06, 1.46], "O84": [0.25, 4.1, 5.78], "O90": [0.23, 3.72, 0.52], "Zn91": [0.01, 3.68, 7.64], "Zn93": [5.1, 4.61, 6.98], "Zn96": [2.56, 5.43, 8.16], "Zn98": [9.6, 8.72, 5.02], "Zn101": [4.58, 2.73, 8.83], "Zn103": [4.11, 6.86, 5.74], "Sr105": [2.08, 2.55, -0.63]}}, {"charge": "−1", "unpaired_electrons": 1, "carriers": "some spread over the cell", "bonds_of_the_added_Sr": "O at 2.33, O at 2.33, O at 2.42, O at 2.42, O at 2.48, O at 2.65 Å", "atoms_with_most_spin": [{"atom": "In16", "spin": 0.03, "from_the_added_atom_angstrom": 5.3, "bonds": "O at 2.09, O at 2.17, O at 2.20, O at 2.22, O at 2.26, O at 2.27 Å"}], "unpaired_electrons_tried_in_either_method": [1], "starts": {"HSE06": 3, "r²SCAN": 16}, "largest_force_ev_per_angstrom": 0.014, "relaxed_positions_of_atoms_that_moved_over_0.15_angstrom": {"Ga10": [0.36, 5.55, 10.3], "In20": [1.58, 8.1, 6.96], "In26": [2.37, 4.14, 5.44], "O36": [3.49, 3.66, 7.59], "O39": [9.66, 8.1, 3.17], "O41": [9.54, 5.75, 9.69], "O42": [1.06, 4.57, 8.91], "O45": [0.37, 1.72, 7.45], "O46": [3.11, 1.85, 1.42], "O49": [4.93, 9.31, 4.55], "O51": [3.83, 11.12, 7.26], "O60": [2.87, 0.65, 9.91], "O61": [5.71, 6.4, 7.06], "O65": [2.39, 6.09, 6.29], "O66": [1.1, 7.16, 8.93], "O67": [7.52, 8.13, 5.33], "O72": [4.45, 1.34, 3.73], "O73": [1.68, 9.66, 5.54], "O80": [1.35, 9.8, 8.33], "O83": [4.6, 10.08, 1.45], "O84": [0.24, 4.1, 5.77], "O90": [0.23, 3.73, 0.51], "Zn91": [0.01, 3.69, 7.64], "Zn93": [5.1, 4.61, 7.0], "Zn96": [2.57, 5.42, 8.16], "Zn98": [9.58, 8.72, 5.03], "Zn101": [4.59, 2.73, 8.85], "Zn103": [4.1, 6.85, 5.75], "Sr105": [2.08, 2.55, -0.65]}}]}